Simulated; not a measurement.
{"material": "amorphous Be₀.₉Ti₀.₁O₀.₉₄N₀.₁ on GaN", "family": "amorphous insulators on GaN and silicon carbide", "design": {"channel": "GaN", "host": "Be", "guest": "Ti", "share": 0.1, "nitrogen": 0.1}, "what": "one cell of amorphous Be₀.₉Ti₀.₁O₀.₉₄N₀.₁", "formula": "Be64Ti7N8O66", "method": "Quenched from the melt with the learned potential PET-MAD, which also gave the vibrations, and relaxed with its cell in r²SCAN (our DFT code). The gap with vibrations is from one snapshot, so its difference from the gap at rest is noisy. A gap is at Γ. It passes over one filled level for every 20 anions, and up to as many empty ones that are spread over fewer than ten atoms. The optical permittivity is from r²SCAN in VASP.", "check_against_measurements": {"summary": "Barriers for holes were compared with 18 photoemission values from three groups, mostly of simple oxides on GaN. A change of insulator within one group's values was 0.63 eV off, against 1.03 eV for predicting no change, but among the metal oxides alone it was hardly better than predicting no change. Barriers for electrons failed the same check (1.6 eV off, no better than no change), and oxynitrides, the interface's own dipole and the other properties are unchecked.", "properties": {"barrier for holes": {"bar": "missed, with an error in a change of 0.63 eV, where 0.5 was allowed and predicting no change gives 1.03", "least_change_taken_as_resolved": "0.65 eV"}}, "failed": {"barrier for electrons": "an error in a change of 1.63 eV, against a bar of 0.50 and 1.60 for predicting no change"}}, "known_limit": "Against 12 measured cases on GaN and SiC, ten of this method's conduction edges were within about 0.8 eV, as often high as low. MgO's was about 3 eV too low, and that of an oxide of Al and Ti 1.5 eV too high. So a change in the barrier for electrons between insulators was no better than predicting none.", "caveats": ["By our own rule, a cell is partly crystallised if its cations' strongest Bragg peak is over half a perfect crystal's. Glassy ones have 0.15 to 0.4 of it, and some lie between.", "The hybrid's gaps of these glasses can miss those of real films by about 2 eV either way. Silica's is 9.9 eV against a measured 8.9 (Afanas'ev and Stesmans, 2000), and MgO's barriers on GaN are 2.3 eV for holes and 0.1 for electrons, against a measured 1.2 and 2.8 (Supardan and colleagues, 2019)."], "quench_ps": 15.3, "partly_crystallised": false, "density_g_cm3": 2.65, "optical_permittivity_zz": 3.193, "gap_ev": {"r2scan": 3.536, "hse06": 4.8, "dielectric_dependent_pbe0": 6.216, "dielectric_dependent_pbe0_with_vibrations": 6.077}, "cations": {"Be": {"anions_around": 3.562, "median_bond_angstrom": 1.618}, "Ti": {"anions_around": 5.0, "median_bond_angstrom": 1.904}}, "largest_force_left_ev_angstrom": 0.025, "structure_from_learned_potential": {"lattice_angstrom": [[10.964, 0.0, 0.0], [0.0, 10.964, 0.0], [0.0, 0.0, 10.964]], "sites_fractional": [["O", 0.697, 0.0616, 0.4558], ["O", 0.2376, 0.093, 0.1054], ["Be", 0.099, 0.7134, 0.613], ["O", 0.8205, 0.9025, 0.0872], ["O", 0.3829, 0.9253, 0.0995], ["O", 0.0376, 0.6675, 0.1296], ["Be", 0.3931, 0.4254, 0.7257], ["Be", 0.1933, 0.4054, 0.2614], ["Be", 0.3819, 0.2059, 0.6389], ["Be", 0.8372, 0.9242, 0.2307], ["O", 0.3045, 0.4944, 0.3353], ["O", 0.3415, 0.6671, 0.1452], ["O", 0.1864, 0.1516, 0.8405], ["O", 0.4545, 0.1587, 0.1321], ["Be", 0.7337, 0.6804, 0.4553], ["Be", 0.1479, 0.3653, 0.011], ["O", 0.6524, 0.0925, 0.9891], ["N", 0.7704, 0.2826, 0.5815], ["O", 0.7061, 0.8968, 0.2942], ["O", 0.7362, 0.6472, 0.2965], ["O", 0.5388, 0.4393, 0.7279], ["Be", 0.8699, 0.5723, 0.7455], ["O", 0.9105, 0.4805, 0.2132], ["O", 0.1684, 0.6888, 0.3284], ["O", 0.5675, 0.7762, 0.1191], ["O", 0.4906, 0.2795, 0.355], ["Be", 0.8077, 0.3158, 0.7355], ["Be", 0.6274, 0.3102, 0.3526], ["Ti", 0.605, 0.5887, 0.6876], ["Ti", 0.9272, 0.2639, 0.5204], ["Be", 0.3327, 0.6642, 0.6928], ["O", 0.4144, 0.8105, 0.2983], ["Be", 0.9564, 0.4269, 0.3431], ["Be", 0.2257, 0.9396, 0.0832], ["Be", 0.6479, 0.5284, 0.2937], ["O", 0.8856, 0.4366, 0.7558], ["Be", 0.0788, 0.7516, 0.2343], ["N", 0.5768, 0.9159, 0.6969], ["Be", 0.7, 0.8785, 0.7674], ["Be", 0.4943, 0.8176, 0.7692], ["Be", 0.7262, 0.2037, 0.9455], ["O", 0.9589, 0.232, 0.8167], ["O", 0.1053, 0.5904, 0.5282], ["Be", 0.7421, 0.9808, 0.9749], ["Be", 0.503, 0.0324, 0.6565], ["O", 0.9582, 0.6608, 0.6764], ["O", 0.2704, 0.279, 0.2615], ["Be", 0.5629, 0.7628, 0.9701], ["Ti", 0.2342, 0.1298, 0.3946], ["O", 0.8279, 0.2634, 0.0348], ["Be", 0.7259, 0.6179, 0.9277], ["Be", 0.2122, 0.5203, 0.8336], ["Be", 0.5245, 0.8237, 0.5804], ["O", 0.0364, 0.9934, 0.0919], ["N", 0.1313, 0.4025, 0.8598], ["O", 0.8622, 0.0591, 0.2714], ["Ti", 0.5956, 0.757, 0.2832], ["O", 0.7415, 0.6208, 0.7866], ["Be", 0.3847, 0.9316, 0.9503], ["O", 0.869, 0.7197, 0.4817], ["Be", 0.3155, 0.2233, 0.1342], ["Be", 0.7601, 0.4387, 0.5046], ["N", 0.3589, 0.2887, 0.7692], ["O", 0.0983, 0.4346, 0.3704], ["O", 0.8265, 0.8744, 0.7034], ["Be", 0.27, 0.7547, 0.2557], ["Be", 0.0902, 0.1168, 0.1368], ["Be", 0.0129, 0.3686, 0.7712], ["Be", 0.3994, 0.5619, 0.2478], ["Be", 0.1961, 0.172, 0.9838], ["Be", 0.1822, 0.5663, 0.3931], ["Be", 0.0542, 0.9944, 0.5731], ["O", 0.528, 0.1586, 0.5774], ["O", 0.9729, 0.8512, 0.2917], ["N", 0.374, 0.0567, 0.3399], ["Be", 0.7651, 0.7893, 0.0277], ["Be", 0.9028, 0.7885, 0.6217], ["Be", 0.7395, 0.0962, 0.3213], ["Be", 0.5143, 0.1167, 0.0001], ["Be", 0.3787, 0.3466, 0.9246], ["O", 0.9161, 0.2803, 0.3393], ["Be", 0.0737, 0.4473, 0.5191], ["Be", 0.3352, 0.1257, 0.8126], ["N", 0.817, 0.6529, 0.0343], ["O", 0.5867, 0.6105, 0.9579], ["O", 0.6958, 0.5684, 0.5481], ["Be", 0.6835, 0.9238, 0.4309], ["O", 0.3723, 0.4945, 0.9636], ["O", 0.2081, 0.7514, 0.7016], ["O", 0.9076, 0.4714, 0.4812], ["O", 0.5279, 0.3302, 0.9529], ["O", 0.4051, 0.8951, 0.5248], ["O", 0.4498, 0.8138, 0.9007], ["Be", 0.3946, 0.9177, 0.3882], ["O", 0.3201, 0.2266, 0.5088], ["O", 0.8664, 0.0145, 0.9008], ["Be", 0.5345, 0.2037, 0.2339], ["O", 0.9978, 0.8059, 0.9313], ["Be", 0.3755, 0.0424, 0.1822], ["Be", 0.9054, 0.9675, 0.7731], ["O", 0.0286, 0.8439, 0.5506], ["Be", 0.9413, 0.9394, 0.0038], ["O", 0.6893, 0.4635, 0.1491], ["Be", 0.0346, 0.5314, 0.1537], ["O", 0.202, 0.6404, 0.924], ["O", 0.3606, 0.0608, 0.685], ["O", 0.4162, 0.0692, 0.913], ["Be", 0.2932, 0.5975, 0.0274], ["O", 0.6291, 0.7954, 0.4721], ["O", 0.0917, 0.0921, 0.2856], ["Ti", 0.1513, 0.7863, 0.8647], ["O", 0.9718, 0.105, 0.494], ["O", 0.1832, 0.861, 0.1986], ["Be", 0.9536, 0.7038, 0.0261], ["Be", 0.6731, 0.1658, 0.5512], ["N", 0.4776, 0.6999, 0.6726], ["Be", 0.3058, 0.9751, 0.5853], ["O", 0.6871, 0.8425, 0.9165], ["N", 0.6787, 0.2156, 0.2502], ["O", 0.2823, 0.2872, 0.0113], ["O", 0.3016, 0.5314, 0.7211], ["Be", 0.8009, 0.5768, 0.1638], ["O", 0.055, 0.3369, 0.6103], ["O", 0.5248, 0.6005, 0.3065], ["O", 0.19, 0.0162, 0.5177], ["Be", 0.9496, 0.6031, 0.5332], ["Be", 0.2144, 0.2944, 0.8051], ["Ti", 0.7944, 0.3243, 0.1912], ["O", 0.067, 0.2275, 0.04], ["Be", 0.9493, 0.2361, 0.9607], ["O", 0.447, 0.4321, 0.1808], ["O", 0.2317, 0.9044, 0.9385], ["Be", 0.3807, 0.37, 0.3023], ["Be", 0.5844, 0.3361, 0.8187], ["Be", 0.0545, 0.1281, 0.7874], ["Be", 0.4254, 0.7988, 0.1467], ["Be", 0.0662, 0.9477, 0.2278], ["Be", 0.9621, 0.1231, 0.3439], ["O", 0.7051, 0.2705, 0.822], ["O", 0.698, 0.4215, 0.3756], ["O", 0.026, 0.0139, 0.7159], ["Ti", 0.5263, 0.4731, 0.042], ["Be", 0.966, 0.8099, 0.4261], ["O", 0.1444, 0.4493, 0.1298], ["Be", 0.4437, 0.1772, 0.4484]]}, "structure_after_r2scan": {"lattice_angstrom": [[11.137, 0.173, -0.069], [0.173, 10.825, -0.01], [-0.069, -0.01, 10.812]], "sites_fractional": [["O", 0.6984, 0.0614, 0.4616], ["O", 0.2352, 0.0942, 0.106], ["Be", 0.1186, 0.7277, 0.5916], ["O", 0.8219, 0.9001, 0.087], ["O", 0.3799, 0.9239, 0.0998], ["O", 0.0367, 0.6692, 0.1276], ["Be", 0.3925, 0.4261, 0.7251], ["Be", 0.1937, 0.4053, 0.2613], ["Be", 0.3807, 0.2068, 0.6403], ["Be", 0.8387, 0.9242, 0.2316], ["O", 0.3077, 0.4954, 0.3394], ["O", 0.3422, 0.6668, 0.1427], ["O", 0.187, 0.154, 0.8376], ["O", 0.4522, 0.1571, 0.1345], ["Be", 0.7371, 0.6798, 0.4542], ["Be", 0.1488, 0.3721, 0.0087], ["O", 0.6497, 0.0909, 0.993], ["N", 0.7723, 0.2824, 0.5832], ["O", 0.7068, 0.9023, 0.2945], ["O", 0.7349, 0.6464, 0.2966], ["O", 0.5365, 0.4317, 0.7259], ["Be", 0.8591, 0.5712, 0.7492], ["O", 0.9127, 0.4799, 0.2114], ["O", 0.1713, 0.6917, 0.3299], ["O", 0.5655, 0.7801, 0.1206], ["O", 0.4919, 0.2785, 0.3603], ["Be", 0.8101, 0.3115, 0.742], ["Be", 0.6274, 0.3071, 0.3562], ["Ti", 0.6019, 0.5809, 0.6822], ["Ti", 0.9276, 0.2666, 0.5249], ["Be", 0.3351, 0.6669, 0.6903], ["O", 0.413, 0.8071, 0.2989], ["Be", 0.9593, 0.4264, 0.342], ["Be", 0.2307, 0.9414, 0.0831], ["Be", 0.6513, 0.526, 0.2885], ["O", 0.8799, 0.4345, 0.7622], ["Be", 0.0804, 0.753, 0.2323], ["N", 0.5769, 0.9124, 0.697], ["Be", 0.7005, 0.8754, 0.7664], ["Be", 0.4964, 0.8165, 0.7696], ["Be", 0.7371, 0.1872, 0.9439], ["O", 0.9599, 0.2305, 0.8161], ["O", 0.1044, 0.5936, 0.53], ["Be", 0.7362, 0.9767, 0.9763], ["Be", 0.5035, 0.0326, 0.6611], ["O", 0.9438, 0.6548, 0.6806], ["O", 0.2725, 0.2788, 0.2634], ["Be", 0.5636, 0.7628, 0.9721], ["Ti", 0.2354, 0.1298, 0.3945], ["O", 0.8306, 0.2561, 0.0379], ["Be", 0.722, 0.6135, 0.9285], ["Be", 0.2064, 0.5269, 0.8246], ["Be", 0.5243, 0.8224, 0.5798], ["O", 0.0293, 0.003, 0.091], ["N", 0.1288, 0.4103, 0.8569], ["O", 0.8623, 0.0596, 0.2756], ["Ti", 0.5957, 0.7568, 0.2853], ["O", 0.7302, 0.62, 0.786], ["Be", 0.3854, 0.9332, 0.9496], ["O", 0.8684, 0.7242, 0.4804], ["Be", 0.315, 0.2236, 0.134], ["Be", 0.7637, 0.4393, 0.5025], ["N", 0.3542, 0.2902, 0.769], ["O", 0.1009, 0.4338, 0.3716], ["O", 0.826, 0.8781, 0.7032], ["Be", 0.2694, 0.7548, 0.2537], ["Be", 0.0899, 0.1224, 0.1363], ["Be", 0.0107, 0.3718, 0.7717], ["Be", 0.4016, 0.5601, 0.2485], ["Be", 0.1954, 0.1762, 0.9828], ["Be", 0.1841, 0.5666, 0.3938], ["Be", 0.0563, 0.9935, 0.575], ["O", 0.5278, 0.1594, 0.583], ["O", 0.9748, 0.8523, 0.29], ["N", 0.3756, 0.055, 0.3418], ["Be", 0.7693, 0.7865, 0.0252], ["Be", 0.9013, 0.785, 0.6255], ["Be", 0.7362, 0.0868, 0.3214], ["Be", 0.5143, 0.1231, 0.9997], ["Be", 0.3769, 0.3459, 0.9226], ["O", 0.9173, 0.2796, 0.3405], ["Be", 0.0782, 0.4477, 0.5214], ["Be", 0.3347, 0.1289, 0.813], ["N", 0.8211, 0.6482, 0.0282], ["O", 0.5866, 0.6071, 0.9629], ["O", 0.6987, 0.5683, 0.5452], ["Be", 0.6834, 0.9237, 0.4341], ["O", 0.3748, 0.4955, 0.9606], ["O", 0.2151, 0.7612, 0.692], ["O", 0.9089, 0.4715, 0.4806], ["O", 0.5251, 0.3215, 0.9517], ["O", 0.4014, 0.8886, 0.527], ["O", 0.4502, 0.8129, 0.9005], ["Be", 0.3932, 0.9136, 0.3906], ["O", 0.3194, 0.2277, 0.5085], ["O", 0.8549, 0.0217, 0.9008], ["Be", 0.5338, 0.2058, 0.2338], ["O", 0.9967, 0.8122, 0.9289], ["Be", 0.3786, 0.0414, 0.1841], ["Be", 0.9031, 0.969, 0.7758], ["O", 0.0305, 0.8428, 0.5487], ["Be", 0.9363, 0.9457, 0.0048], ["O", 0.6913, 0.462, 0.1467], ["Be", 0.032, 0.5318, 0.1522], ["O", 0.2033, 0.6494, 0.9161], ["O", 0.3618, 0.0607, 0.6854], ["O", 0.4165, 0.0704, 0.9144], ["Be", 0.2975, 0.6039, 0.0184], ["O", 0.6276, 0.7955, 0.4705], ["O", 0.0911, 0.096, 0.288], ["Ti", 0.1467, 0.7981, 0.8567], ["O", 0.973, 0.1049, 0.4991], ["O", 0.1815, 0.8633, 0.1951], ["Be", 0.9545, 0.7042, 0.0203], ["Be", 0.6725, 0.1654, 0.5579], ["N", 0.4786, 0.6971, 0.6715], ["Be", 0.3055, 0.971, 0.5901], ["O", 0.686, 0.8408, 0.9173], ["N", 0.6759, 0.2121, 0.2492], ["O", 0.2816, 0.2896, 0.0105], ["O", 0.3011, 0.5344, 0.7171], ["Be", 0.8036, 0.5703, 0.1572], ["O", 0.0564, 0.3391, 0.6148], ["O", 0.5279, 0.5985, 0.302], ["O", 0.1905, 0.0168, 0.5202], ["Be", 0.9486, 0.6036, 0.5407], ["Be", 0.2104, 0.2993, 0.7996], ["Ti", 0.7929, 0.3163, 0.196], ["O", 0.0688, 0.2348, 0.0388], ["Be", 0.9505, 0.239, 0.9623], ["O", 0.4485, 0.4264, 0.1819], ["O", 0.2304, 0.9091, 0.9353], ["Be", 0.3812, 0.368, 0.3054], ["Be", 0.5868, 0.3287, 0.8193], ["Be", 0.0575, 0.1263, 0.789], ["Be", 0.4245, 0.7956, 0.148], ["Be", 0.0638, 0.9516, 0.2254], ["Be", 0.9615, 0.1244, 0.3458], ["O", 0.7078, 0.2632, 0.8236], ["O", 0.7004, 0.417, 0.3732], ["O", 0.0293, 0.005, 0.7247], ["Ti", 0.5264, 0.468, 0.0418], ["Be", 0.9628, 0.8113, 0.4246], ["O", 0.1445, 0.4516, 0.1313], ["Be", 0.4437, 0.1761, 0.4514]]}, "run_times": ["r²SCAN and HSE06 on the channel's crystal in our DFT code (4 atoms): 11 s on 16 vCPUs (Intel Xeon).", "melt, quench and vibrations of the glass with PET-MAD, 6 runs (145 atoms): 2,854 to 3,184 s each on 4 vCPUs (AMD EPYC).", "r²SCAN relaxation of the glass in our DFT code, 6 runs (145 atoms): 162 to 1,066 s each on 16 vCPUs (Intel Xeon).", "levels of the glass in our DFT code, once with HSE06 and twice with dielectric-dependent PBE0, 6 runs (145 atoms): 240 to 420 s each on 16 vCPUs (Intel Xeon).", "melt and quench of the insulator on the channel with PET-MAD, 10 runs (320 atoms): 1,504 to 1,924 s each on 16 vCPUs (AMD EPYC).", "r²SCAN relaxation of the stack in our DFT code, 10 runs (410 atoms): 298 to 1,055 s each on 16 vCPUs (Intel Xeon)."]}